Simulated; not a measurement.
{"material": "amorphous C₉₃H₇ at 2.508 g/cm³", "nominal_atomic_percent": {"C": 93.0, "H": 7.0}, "how_its_cells_were_made": "Learned potentials (NEPs) cooled 6 melts of about 106 atoms (starting temperature 4000 K) at 140 to 560 K/ps, at the stated density. Of several coolings of each, the amorphous one of lowest energy was annealed by the learned potential PET-MAD. The amorphous ones were 4 from NEP89. VASP, in r²SCAN+rVV10 without spin, then relaxed each glass's atoms at 0 K. Springs hindered gas molecules from forming while it was hot. The density is an input. So fast a quench leaves far more dangling bonds than a real film has, and the composition may really crystallise or unmix.", "cells": 4, "density": {"method": "It's an input.", "g_per_cm3": 2.51}, "pressure": {"method": "The static pressure at that density, in r²SCAN+rVV10 by our DFT code.", "known_error": "It was within 1.5 GPa of VASP's in 19 films. It depends on the quench, and isn't a prediction of a deposited film's stress.", "gpa": 1.2}, "thermal_conductivity": {"method": "Calculated by the harmonic theory of Allen and Feldman, in r²SCAN+rVV10 without spin, by our plane-wave PAW DFT code. That relaxed each cell's atoms again at its volume, to 0.003 eV/Å, and found its force constants by perturbation theory, at 500 eV and the k-point (¼, ¼, ¼). They were interpolated to 4×4×4 wavevectors. The long-ranged forces of the Born charges are left out in every cell, where the filled and empty levels at that k-point, which may be a defect's, lie within 0.5 eV, and the levels there are smeared by 0.05 eV. A mode's diffusivity sums its couplings to the others by the heat flux, and we gave that sum's delta function a Gaussian's standard deviation of 2.7 to 2.8 meV, which is four spacings of the lower half of the modes. The modes have Bose–Einstein statistics, and the structure is frozen at every temperature. Anharmonicity, the long free paths of sound waves, any electrons' heat and a film's interfaces are left out.", "known_error": "It failed its check, and can read far too low. For 17 films of silicon nitride, silicon and carbon at room temperature, it gave a median 0.7 of the measured value, and 0.4 to 1.0 for eight in ten. It told them apart no better than one constant does. Hydrogenated silicon came out at a third of the measured value, and a bulk diamond-like carbon at under a tenth. Three carbon films read 0.8 to 1.5 at room temperature, and 0.4 to 0.9 at 100 K.", "numerical_tests": "In tests on ten networks' cells, more k-points moved the value at 300 K by 1% or less, and the Born charges' forces by up to 3%. Twice the atoms raised silicon's by 11%. VASP's force constants, with our own sum, agreed within about 1% in one cell.", "cautions": ["Some of these results are doubtful; see the notes after them."], "at_300_k_w_per_m_k": 1.84, "its_standard_error_over_the_cells": 0.04, "by_cell_at_300_k_w_per_m_k": {"1": 1.81, "2": 1.93, "3": 1.76, "4": 1.86}, "thermal_diffusivity_at_300_k_mm2_per_s": 0.97, "by_temperature_w_per_m_k": {"100 K": 0.441, "150 K": 0.822, "200 K": 1.2, "250 K": 1.55, "300 K": 1.84, "400 K": 2.28, "500 K": 2.57, "600 K": 2.77}, "notes_on_the_results": {"cautions": ["In cell 3, halving or doubling the Gaussian changes the value at 300 K by 11%.", "In every cell, halving or doubling the Gaussian changes the value at 100 K by 25 to 35%."]}}, "minimum_thermal_conductivity": {"method": "Cahill and Pohl's formula, for comparison, with the speeds of sound from Voigt's averages of VASP's r²SCAN+rVV10 elastic constants. For those a learned potential proposed how the ions follow a strain.", "known_error": "For 17 films, the value at 300 K was a median 0.75 of the measured one, and 0.55 to 1.5 for eight in ten. It told them apart no better than one constant does.", "longitudinal_and_transverse_speeds_km_per_s": [13.2, 7.77], "at_300_k_w_per_m_k": 1.9, "at_high_temperature_w_per_m_k": 4.2}, "thermodynamics": {"method": "Our harmonic sums over the same r²SCAN+rVV10 modes of our DFT code, at constant volume.", "known_error": "They weren't checked against measurements. They leave out anharmonicity, expansion, the glass transition and the configurational entropy.", "heat_capacity_j_per_g_k": {"100 K": 0.104, "150 K": 0.244, "200 K": 0.411, "250 K": 0.586, "300 K": 0.757, "400 K": 1.06, "500 K": 1.3, "600 K": 1.49}, "vibrational_entropy_at_300_k_j_per_k_and_mole_of_atoms": 4.86, "zero_point_energy_mev_per_atom": 175.0}, "vibrations": {"method": "Our sums over the same harmonic r²SCAN+rVV10 modes and Allen–Feldman diffusivities of our DFT code, with the cells pooled. A participation ratio is 1 where all atoms share a mode's energy equally.", "known_error": "They weren't checked against measurements. In four cells of various glasses, VASP's wavenumbers agreed within about 5 cm⁻¹ (root mean square). So small a cell describes the lowest band poorly, and overstates a localised mode's participation ratio.", "columns": ["per cent of the modes", "their mean diffusivity in mm²/s", "per cent of the conductivity at 300 K", "their mean participation ratio at Γ"], "by_wavenumber_per_cm": {"0 to 200": [2.1, 2.662, 15.9, 0.32], "200 to 400": [10.0, 1.205, 30.6, 0.46], "400 to 600": [14.6, 0.955, 26.6, 0.47], "600 to 800": [17.8, 0.753, 17.3, 0.5], "800 to 1000": [14.0, 0.606, 6.7, 0.39], "1000 to 1200": [13.3, 0.363, 2.2, 0.33], "1200 to 1400": [13.9, 0.135, 0.5, 0.23], "1400 to 1600": [9.4, 0.056, 0.1, 0.12], "1600 to 1800": [2.6, 0.018, 0.0, 0.05], "2200 to 2400": [0.1, 0.0, 0.0, 0.02], "2600 to 2800": [0.1, 0.0, 0.0, 0.01], "2800 to 3000": [0.2, 0.0, 0.0, 0.01], "3000 to 3200": [1.2, 0.0, 0.0, 0.01], "3200 to 3400": [0.9, 0.0, 0.0, 0.01], "3400 to 3600": [0.1, 0.0, 0.0, 0.01]}}, "notes_on_the_results": {"remarks": ["2 of the 6 melts ended with crystallites or stacked layers, and are left out."]}, "run_times": ["r²SCAN+rVV10 relaxation, perturbation theory and Allen–Feldman sums in our DFT code, 4 runs (102 to 108 atoms): 311 to 451 s each on 16 vCPUs (AMD EPYC)."]}